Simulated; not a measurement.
{"series": "AlH(CH3)I* → Al(CH3)I* + H*, on the clean faces of conductors", "what_changes": "the face", "about": "These values are gathered from the members' own records, and the series may have further members that aren't given here. A pair of members is compared in the methods that have both. The methods disagree on it if two put it in opposite orders, each by more than any stated margin, and it's otherwise too close to tell if one is within that margin. Signs are counted likewise. A percentage is null where the mean size is within the margin. Agreement between methods doesn't show that they're right.", "quantities": [{"quantity": "the reaction's energy, in eV", "methods_and_checks": ["Plane-wave PAW DFT. rev-vdW-DF2 made the structures and vibrations, from starts that learned potentials proposed, and r²SCAN+rVV10, optB88-vdW and RPBE are single points on those structures. optB88-vdW is close kin to rev-vdW-DF2, so their agreement shows little, and RPBE has no dispersion, so it binds large fragments too weakly. A star marks what is adsorbed. Each fragment is alone in its cell on a clean face, where a film that grows is crowded and rough. Energies are electronic, with no zero-point energy unless they say so. Against 9 binding energies of H, O and small molecules on Ru, Rh and Ir, derived from measurements, the mean absolute error was 0.33 eV (29% of the mean size) in rev-vdW-DF2, 0.49 (43%) in r²SCAN+rVV10, 0.33 (29%) in optB88-vdW and 0.29 (25%) in RPBE. In rev-vdW-DF2, all of them were too strong. RPBE's error is mostly that of NH₃ and two alkanes, which it binds too weakly or not at all. In rev-vdW-DF2, 7 differences between them of over 0.2 eV (0.61 on average) were 25% off, and 100% had the right sign. So rev-vdW-DF2 missed our pass mark (0.2 eV and 25%, with differences under 50% off and 85% right in sign). Trends between faces are barely tested. No measured case had a halogen, a precursor or a large ligand, or was on Mo or a compound. In all 26 whole reactions that were checked against tabulated enthalpies (of metal halides, carbonyls and RuO₄), all four methods put the way from the gaseous precursor to the film too far uphill, by a mean 1.6 to 1.9 eV a molecule (47% to 57% of the mean size). Their spread doesn't show this error, and how it's shared among the steps is unknown."], "members": [{"member": "Al₃Sc(111)", "rev-vdW-DF2": -0.34, "r²SCAN+rVV10": -0.38, "optB88-vdW": -0.33, "RPBE": -0.38}, {"member": "Al₃Ta(110)", "rev-vdW-DF2": 0.63, "r²SCAN+rVV10": 0.69, "optB88-vdW": 0.65, "RPBE": 0.61}, {"member": "Al₃Ti(110)", "rev-vdW-DF2": -0.01, "r²SCAN+rVV10": 0.0, "optB88-vdW": 0.03, "RPBE": 0.05}, {"member": "γ-TiAl(110)", "rev-vdW-DF2": -0.5, "r²SCAN+rVV10": -0.54, "optB88-vdW": -0.45, "RPBE": -0.42}, {"member": "η₂-CuAl(001)", "rev-vdW-DF2": 0.34, "r²SCAN+rVV10": 0.49, "optB88-vdW": 0.3, "RPBE": 0.31}, {"member": "θ-CuAl₂(001)", "rev-vdW-DF2": 0.22, "optB88-vdW": 0.14, "RPBE": 0.17}, {"member": "θ-CuAl₂(101)", "rev-vdW-DF2": -0.09, "r²SCAN+rVV10": -0.15, "optB88-vdW": -0.08, "RPBE": -0.15}]}, {"quantity": "the barrier, as the rise from the reactants to the highest of them, the top and the products, in eV", "methods_and_checks": ["Plane-wave PAW DFT. rev-vdW-DF2 made the structures and vibrations, from starts that learned potentials proposed, and r²SCAN+rVV10, optB88-vdW and RPBE are single points on those structures. optB88-vdW is close kin to rev-vdW-DF2, so their agreement shows little, and RPBE has no dispersion, so it binds large fragments too weakly. A star marks what is adsorbed. Each fragment is alone in its cell on a clean face, where a film that grows is crowded and rough. Energies are electronic, with no zero-point energy unless they say so. Against 15 barriers of small molecules on Ru, Rh, Ir and NiAl, derived from measurements (three are those of functionals that match molecular beams, one of them RPBE), the mean absolute error was 0.41 eV (46% of the mean size) in rev-vdW-DF2, 0.50 (55%) in r²SCAN+rVV10, 0.35 (39%) in optB88-vdW and 0.16 (18%) in RPBE. On average rev-vdW-DF2 put the 7 from the gas 0.56 eV (77%) too low, the 5 splittings on the surface 0.29 eV (31%) too low and the 3 recombinations 0.28 eV (22%) too high. In rev-vdW-DF2, 29 differences between them of over 0.2 eV (0.87 on average) were 58% off, and 86% had the right sign. So rev-vdW-DF2 missed our pass mark (0.2 eV and 25%, with differences under 50% off and 85% right in sign). RPBE met it. Trends between faces are barely tested. No measured case had a halogen, a precursor or a large ligand, or was on Mo or a silicide. In all 26 whole reactions that were checked against tabulated enthalpies (of metal halides, carbonyls and RuO₄), all four methods put the way from the gaseous precursor to the film too far uphill, by a mean 1.6 to 1.9 eV a molecule (47% to 57% of the mean size). Their spread doesn't show this error, and how it's shared among the steps is unknown."], "members": [{"member": "Al₃Sc(111)", "rev-vdW-DF2": 0.03, "r²SCAN+rVV10": 0.02, "optB88-vdW": 0.04, "RPBE": 0.02}, {"member": "Al₃Ta(110)", "rev-vdW-DF2": 0.63, "r²SCAN+rVV10": 0.69, "optB88-vdW": 0.65, "RPBE": 0.61}, {"member": "Al₃Ti(110)", "r²SCAN+rVV10": 0.39, "optB88-vdW": 0.38, "RPBE": 0.36}, {"member": "γ-TiAl(110)", "note": "The saddle's mode hardly changes the reacting Al–H distance, so it's mainly another motion, such as a turn, a slide or an approach to the slab. On a rigid slab the saddle has no imaginary mode, so its lowest one is left out of the rates.", "rev-vdW-DF2": 0.01, "r²SCAN+rVV10": 0.05, "optB88-vdW": 0.06, "RPBE": 0.12}, {"member": "η₂-CuAl(001)", "note": "In DFT a rough band between a minimum of the reactants and one of the products showed no saddle above both, so the top is the highest minimum on it.", "rev-vdW-DF2": 0.56, "r²SCAN+rVV10": 0.72, "optB88-vdW": 0.52, "RPBE": 0.54}, {"member": "θ-CuAl₂(001)", "rev-vdW-DF2": 0.49, "r²SCAN+rVV10": 0.56, "optB88-vdW": 0.45, "RPBE": 0.49}, {"member": "θ-CuAl₂(101)", "rev-vdW-DF2": 0.25, "r²SCAN+rVV10": 0.26, "optB88-vdW": 0.21, "RPBE": 0.22}]}]}